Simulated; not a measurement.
{"formula": "RbLiCrO4", "space_group": "P31c", "property": "phonon spectrum", "method": {"name": "harmonic phonons by finite displacements in r²SCAN", "program": "The DFT code for the forces and phonopy 4.13 for the interpolation, with our own scripts for the force constants and sums", "known_error": "In our tests of r²SCAN on insulators without moments, the highest optical frequency at Γ, without any longitudinal shift, was typically 1.3% from the measured one (91 crystals) and the entropy at 298 K 1.2% (62), with nine in ten within about 6 and 4%, but one soft polar mode was 30% too low."}, "notes": ["The force constants are from frozen waves at 4 distinct wavevectors, on a superlattice that is at least 10 Å across.", "The LO–TO splitting is from Born charges and ε∞ found by perturbation theory with r²SCAN.", "The optical frequencies at Γ are without the shift of the longitudinal modes.", "The sums over the modes are given whether or not the crystal survives to each temperature, and leave out anharmonicity and thermal expansion.", "An instability between the calculated wavevectors could be missed, as could a weak one to a uniform strain.", "The Debye temperature is that of a Debye spectrum with the same mean frequency, and can lie far from the usual one, which rests on the sound waves.", "The dispersion's lines are in the reciprocal axes of the conventional cell, and run from Γ up to the wave that doubles the primitive cell. A point with * is interpolated, which is least sure for the lowest branches, and can make a real mode imaginary. At ζ = 0 the longitudinal modes have their shift for that direction.", "The remaining notes are on the crystal's structure and ground state.", "In a chromate or an alkali metal's vanadate, the gap in r²SCAN can be too wide, as four were by 15 to 23% in our tests."], "structure": {"cell": {"a": 5.365, "c": 9.187}, "sites": [["Rb", "2a", 0, 0, 0], ["Li", "2b", "1/3", "2/3", 0.1849], ["Cr", "2b", "1/3", "2/3", 0.7966], ["O", "2b", "1/3", "2/3", 0.9753], ["O", "6c", 0.0371, 0.3841, 0.7397]], "relaxed_in": "r²SCAN", "starting_structure": "a calculated one from the Materials Project"}, "values": {"has_imaginary_modes": false, "highest_frequency_cm-1": 993, "optical_frequencies_at_gamma_cm-1": [52, 52, 67, 67, 77, 77, 94, 94, 94, 98, 133, 133, 146, 208, 210, 339, 339, 352, 352, 368, 386, 386, 392, 398, 398, 417, 463, 463, 464, 465, 465, 915, 917, 917, 919, 919, 926, 929, 991], "highest_longitudinal_frequency_at_gamma_cm-1": 993, "frequencies_at_zone_boundary_cm-1": {"A": [40, 40, 40, 40, 75, 75, 78, 78, 78, 78, 109, 109, 109, 109, 126, 126, 209, 209, 346, 346, 346, 346, 388, 388, 392, 392, 392, 392, 459, 459, 464, 464, 464, 464, 918, 918, 918, 918, 926, 926, 992, 992], "L": [53, 53, 63, 63, 70, 70, 77, 77, 99, 99, 107, 107, 128, 128, 139, 139, 159, 159, 334, 334, 355, 355, 373, 373, 391, 391, 408, 408, 431, 431, 468, 468, 484, 484, 920, 920, 928, 928, 938, 938, 981, 981], "M": [54, 58, 65, 68, 70, 74, 82, 89, 91, 94, 107, 115, 121, 132, 134, 143, 153, 157, 333, 336, 349, 364, 370, 378, 382, 393, 401, 412, 432, 433, 468, 468, 482, 482, 917, 924, 926, 930, 933, 946, 973, 986]}, "dispersion_cm-1": {"(ζ, 0, 0)": {"ζ = 0": [0, 0, 0, 52, 52, 67, 67, 77, 77, 94, 94, 98, 113, 133, 134, 146, 208, 210, 339, 340, 352, 357, 368, 386, 389, 392, 398, 404, 417, 463, 464, 464, 465, 496, 915, 917, 918, 919, 926, 929, 989, 991], "ζ = 1/4*": [32, 44, 59, 65, 67, 73, 78, 79, 87, 94, 95, 106, 107, 129, 135, 137, 185, 187, 338, 340, 351, 357, 374, 381, 386, 391, 402, 405, 422, 448, 465, 467, 470, 493, 915, 922, 923, 926, 929, 934, 983, 988], "ζ = 1/2": [54, 58, 65, 68, 70, 74, 82, 89, 91, 94, 107, 115, 121, 132, 134, 143, 153, 157, 333, 336, 349, 364, 370, 378, 382, 393, 401, 412, 432, 433, 468, 468, 482, 482, 917, 924, 926, 930, 933, 946, 973, 986]}, "(ζ, ζ, 0)": {"ζ = 0": [0, 0, 0, 52, 52, 67, 67, 77, 77, 94, 94, 98, 113, 133, 134, 146, 208, 210, 339, 340, 352, 357, 368, 386, 389, 392, 398, 404, 417, 463, 464, 464, 465, 496, 915, 917, 918, 919, 926, 929, 989, 991], "ζ = 1/3*": [56, 59, 59, 64, 71, 71, 77, 100, 100, 108, 108, 112, 116, 134, 134, 142, 143, 143, 332, 338, 357, 357, 375, 380, 380, 395, 411, 411, 433, 433, 453, 453, 485, 492, 921, 921, 931, 931, 938, 951, 973, 973], "ζ = 1/2": [54, 58, 65, 68, 70, 74, 82, 89, 91, 94, 107, 115, 121, 132, 134, 143, 153, 157, 333, 336, 349, 364, 370, 378, 382, 393, 401, 412, 432, 433, 468, 468, 482, 482, 917, 924, 926, 930, 933, 946, 973, 986]}, "(0, 0, ζ)": {"ζ = 0": [0, 0, 0, 52, 52, 67, 67, 77, 77, 94, 94, 94, 116, 133, 133, 146, 208, 211, 339, 339, 352, 352, 368, 386, 386, 398, 398, 405, 455, 463, 463, 464, 465, 465, 917, 917, 919, 919, 925, 926, 991, 993], "ζ = 1/4*": [22, 22, 42, 54, 54, 64, 64, 83, 83, 90, 95, 95, 119, 126, 126, 140, 208, 210, 341, 341, 350, 350, 375, 388, 388, 396, 396, 400, 456, 462, 463, 463, 464, 464, 917, 917, 919, 919, 925, 926, 992, 993], "ζ = 1/2": [40, 40, 40, 40, 75, 75, 78, 78, 78, 78, 109, 109, 109, 109, 126, 126, 209, 209, 346, 346, 346, 346, 388, 388, 392, 392, 392, 392, 459, 459, 464, 464, 464, 464, 918, 918, 918, 918, 926, 926, 992, 992]}}, "density_of_states": {"bin_width_cm-1": 50, "percent_of_modes": [3, 21, 15, 4, 0, 0, 5, 14, 9, 10, 0, 0, 0, 0, 0, 0, 0, 0, 14, 5]}, "mean_frequency_cm-1": 376, "mean_frequency_by_element_cm-1": {"Rb": 76, "Li": 414, "Cr": 447, "O": 424}, "debye_temperature_of_the_mean_frequency_K": 721, "widest_gap_cm-1": 420, "branch_groups": [{"branches": 18, "range_cm-1": [0, 211], "kinetic_energy_percent": {"O": 50, "Rb": 33, "Cr": 15}}, {"branches": 16, "range_cm-1": [331, 495], "kinetic_energy_percent": {"O": 56, "Li": 35}}, {"branches": 6, "range_cm-1": [915, 951], "kinetic_energy_percent": {"O": 77, "Cr": 23}}, {"branches": 2, "range_cm-1": [972, 993], "kinetic_energy_percent": {"O": 69, "Cr": 31}}], "zero_point_energy_meV_per_atom": 69.9, "vibrational_free_energy_meV_per_atom": {"50 K": 69, "100 K": 66, "200 K": 52, "298 K": 31, "600 K": -71, "1000 K": -259}, "vibrational_entropy_J_per_K_mol_atoms": {"50 K": 3.5, "100 K": 9.0, "200 K": 17.7, "298 K": 24.4, "600 K": 39.0, "1000 K": 50.9}, "isochoric_heat_capacity_J_per_K_mol_atoms": {"50 K": 5.9, "100 K": 10.0, "200 K": 15.4, "298 K": 18.5, "600 K": 22.6, "1000 K": 24.0}, "isochoric_specific_heat_at_298_K_J_per_g_K": 0.621, "mean_on_site_force_constant_N_per_m": {"Rb": 33, "Li": 74, "Cr": 1028, "O": 268}, "rms_displacement_along_one_axis_at_298_K_Å": {"Rb": 0.145, "Li": 0.136, "Cr": 0.109, "O": 0.158}, "rms_displacement_along_one_axis_at_0_K_Å": {"Rb": 0.054, "Li": 0.084, "Cr": 0.044, "O": 0.074}, "rms_displacement_by_axis_at_298_K_Å": {"Rb": {"c": 0.135, "perpendicular to c": 0.15}, "Li": {"c": 0.126, "perpendicular to c": 0.14}, "Cr": {"c": 0.103, "perpendicular to c": 0.113}, "O": {"c": 0.164, "perpendicular to c": 0.156}}}, "ground_state": {"method": "r²SCAN", "program": "dft", "energy_above_hull_meV_per_atom": 0, "magnetic_order": "none"}, "notes_on_the_results": {"notes": ["The zone's boundary is listed only where a wave doubles the cell. The softest mode there has 39% of its kinetic energy on Rb, 35% on O and 23% on Cr, and moves the atoms mostly perpendicular to c. O moves furthest."]}, "run_times": {"this_property": ["r²SCAN single point, 15 runs (14 atoms, 96 k-points): 12 to 29 s each on 4 vCPUs (AMD EPYC), summing to 5.7 min.", "r²SCAN single point, 49 runs (28 atoms, 48 k-points): 10 to 21 s each on 16 vCPUs (AMD EPYC), summing to 14 min.", "r²SCAN DFPT permittivity and Born charges with their ground state (14 atoms, 48 k-points, further k-points of its own for the field's response): 12 s on 16 vCPUs (AMD EPYC).", "phonopy, phonon spectrum and thermal properties from given force constants (14 atoms): 8 s on 4 vCPUs (Intel Xeon).", "phonopy, phonon density of states from given force constants (14 atoms): 5 s on 4 vCPUs (Intel Xeon).", "phonopy, phonon dispersion from given force constants (14 atoms): 3 s on 4 vCPUs (Intel Xeon).", "Together these used 4.1 vCPU-hours."]}}